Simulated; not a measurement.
{"formula": "Sc5IrAl4", "space_group": "P4/mmm", "property": "orbital make-up of the electronic states", "method": {"name": "r²SCAN, with Löwdin's projections of the states", "program": "our DFT code", "known_error": "In our tests on 61 crystals, our DFT code and VASP agreed within 0.05 eV on a centre and 1 point on a share nine times in ten, but another choice of orbitals often changes a share by 10 to 60% of itself, and typically moves a centre by 0.1 eV, or by 0.3 for an early metal's d and 0.7 for a metal's p."}, "notes": ["Our DFT code projects the states on free atoms' orbitals, made orthogonal by Löwdin's method, and our own script averages over energy, so counts and shares are approximate.", "A shell's centre is the mean energy of the middle 80% of its filled states, over all its element's atoms, and its marks are the means around their 10% and 90% points. Its count includes its share of the bonds, so a formally empty shell has one too.", "Energies are from the Fermi level, and states are counted down to −12 eV, or −17 for Sc 3d and Al 3p. A shell may have gaps between its marks, so its centre is a mean and needn't be a level. Weight in a distant band can pull a mark far out, and the centre too.", "Densities of states are of both spins, and are converged to about 5%, except beside narrow peaks and in dips. Those at the Fermi level are averaged over about 0.1 eV, so beside a steep edge they take in its tail.", "The rest of the states lies in shells that aren't named, such as most elements' outer s, or in no orbital, as between the atoms. Most metals' empty p shells aren't projected on, so their neighbours' counts and shares take in part of that weight.", "The d shell of Sc is wide enough to take in part of the neighbours' states, so its weight in the filled states and at the Fermi level can be too high.", "These states are calculated without spin–orbit coupling, which would split Ir 5d."], "structure": {"cell": {"a": 3.343, "c": 16.659}, "sites": [["Sc", "1a", 0, 0, 0], ["Sc", "2g", 0, 0, 0.2056], ["Sc", "2g", 0, 0, 0.4097], ["Ir", "1d", 0.5, 0.5, 0.5], ["Al", "2h", 0.5, 0.5, 0.1028], ["Al", "2h", 0.5, 0.5, 0.3078]], "relaxed_in": "r²SCAN", "starting_structure": "a calculated one from the Alexandria database"}, "values": {"filled_shells": {"Sc 3d": {"electrons_per_atom": 2.0, "centre_eV": -2.15, "lower_mark_eV": -4.9, "upper_mark_eV": -0.4}, "Ir 5d": {"electrons_per_atom": 8.0, "centre_eV": -3.1, "lower_mark_eV": -4.3, "upper_mark_eV": -1.7}, "Al 3p": {"electrons_per_atom": 2.4, "centre_eV": -2.72, "lower_mark_eV": -5.8, "upper_mark_eV": -1.0}}, "states_at_the_fermi_level_per_eV_per_atom": 0.39, "mean_states_per_eV_per_atom_in_ranges_from_the_fermi_level": {"−1.5 to 0 eV": 0.46, "−0.3 to 0 eV": 0.42, "0 to 0.3 eV": 0.38, "0 to 1.5 eV": 0.97}, "shares_at_the_fermi_level_percent": {"Sc 3d": 60, "Ir 5d": 15, "Al 3p": 12, "the rest": 13}, "states_at_the_fermi_level_per_eV_per_atom_of_its_element": {"Sc 3d": 0.47, "Ir 5d": 0.6, "Al 3p": 0.12}}, "ground_state": {"method": "r²SCAN", "program": "our DFT code", "energy_above_hull_meV_per_atom": 42, "magnetic_order": "none"}, "notes_on_the_results": {"notes": ["Within 1.5 eV of the Fermi level the density of states, per eV and atom and averaged over about 0.1 eV, is highest (1.58) at +1.15 eV. Within 1.5 eV of the Fermi level it is lowest (0.35) at +0.15 eV."]}, "run_times": {"this_property": ["Our DFT code, r²SCAN single point with density of states (10 atoms, 363 k-points, 1,600-point k-mesh for the density of states): 15 s on 16 vCPUs (AMD EPYC)."]}}